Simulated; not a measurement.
{"formula": "Ag5Fe2F12", "space_group": "C2/m", "property": "magnetic ordering temperature, exchange couplings and magnons", "method": {"name": "r²SCAN+U (U = 2.5 eV on Fe) fit to collinear orders' energies, with a classical Monte Carlo", "program": "The DFT code and UppASD 6.0.2", "known_error": "On oxides and fluorides with a U it was mostly too low, and came within a quarter of the measured ordering temperature for 7 of 9 in our first test but only 1 of 11 in a second, where it gave 0.1 to 2 times the measured one, and it was far too high for a ferromagnetic iodide."}, "notes": ["These values belong to the calculated collinear order, which may well not be the real one, and another order would have others.", "The couplings are from the energies of collinear orders, with the relaxed crystal held. 22 runs were made, in cells of up to 38 atoms. The k-meshes have 36 to 72 points.", "The Curie–Weiss temperature is much rougher than an ordering temperature, and can have the wrong sign where couplings compete.", "A coupling's neighbours are the number of such pairs that an atom of its first site has, on average.", "With a U the couplings and magnons may still be too strong. Classical spins order too low, which can hide that in the temperature.", "An element's sites are numbered as they come in the structure.", "The remaining notes are on the crystal's structure and ground state.", "r²SCAN+U can choose the wrong magnetic order, or give one to a crystal that really has none."], "caution": "Some of these results are doubtful; see the notes after them.", "structure": {"cell": {"a": 12.744, "b": 6.133, "c": 7.426, "beta": 108.82}, "sites": [["Ag", "2a", 0, 0, 0], ["Ag", "4i", 0.2891, 0, 0.0987], ["Ag", "4i", 0.3011, 0, 0.6925], ["Fe", "4h", 0, 0.2512, 0.5], ["F", "4i", 0.0042, 0, 0.669], ["F", "4i", 0.4966, 0, 0.3227], ["F", "8j", 0.1317, 0.2344, 0.0583], ["F", "8j", 0.1553, 0.2645, 0.5774]], "relaxed_in": "r²SCAN+U (U = 2.5 eV on Fe)", "starting_structure": "a calculated one from the Alexandria database"}, "values": {"neel_temperature_K": 10, "mean_field_temperature_K": 63, "curie_weiss_temperature_K": -21, "model_keeps_the_order": null, "magnon_bandwidth_meV": null, "mean_spins_with_what_they_induce_μB": {"Ag1": 1.0, "Fe": 5.0}, "chief_couplings": [{"pair": "Fe–Fe", "distance_Å": 3.08, "neighbours": 1, "spins": "opposed", "J_meV": -5.2}, {"pair": "Fe–Fe", "distance_Å": 6.13, "neighbours": 2, "spins": "opposed", "J_meV": -0.17}, {"pair": "Ag1–Fe", "distance_Å": 4.02, "neighbours": 4, "spins": "half opposed", "J_meV": 0.7}, {"pair": "Ag1–Fe", "distance_Å": 5.91, "neighbours": 4, "spins": "half opposed", "J_meV": 0.09}, {"pair": "Ag1–Fe", "distance_Å": 6.44, "neighbours": 4, "spins": "opposed", "J_meV": -0.25}, {"pair": "Ag1–Ag1", "distance_Å": 6.13, "neighbours": 2, "spins": "opposed", "J_meV": -8.1}, {"pair": "Ag1–Ag1", "distance_Å": 7.07, "neighbours": 4, "spins": "half opposed", "J_meV": -0.21}]}, "ground_state": {"method": "r²SCAN+U", "program": "dft", "energy_above_hull_meV_per_atom": 52, "magnetic_order": "antiferromagnetic"}, "notes_on_the_results": {"notes": ["They are fitted to E = −Σ J e·e over pairs of unit vectors, so a positive J favours parallel spins. There are 12 couplings, out to 7.4 Å, which take in those of longer bonds. Of the couplings, 5 are too small to tell from none, and taken as none. The fit misses the energies by 0.06 meV per spin, where those energies span 11 meV per spin. Divalent silver is like divalent copper, for which KCuF₃ came out over four times too warm, and it has hardly been tested here.", "All of one atom's couplings add up to: Ag1 +17.2, Fe +6.07 meV. In such a sum each counts as positive where it favours this order. In the model, parallel spins lie 8.9 meV per spin above this order, with the structure held.", "Cooled in UppASD, the model ends in a spiral or canted state, 0.04 meV per spin below this order. That gain is 0.9% of the cooled state's energy. In that state the Ag1–Fe pairs at 4.02 Å that are opposed in this order have a mean cosine of +0.11, and the Ag1–Fe pairs at 4.02 Å that are parallel in this order have a mean cosine of +0.11. The gain is under twice what the fit misses its own energies by, so it doesn't show which state is really lower.", "In a classical Monte Carlo (UppASD) the cooled state orders at 10 K, against 63 K in mean field. That state isn't the collinear order that was calculated, but is nearly level with it and has no net moment either, so its temperatures are taken for the crystal's. In one direction its order has next to no stiffness, since its layers or chains are hardly coupled or since couplings cancel, and a lone layer or chain of such spins never quite orders. So the Monte Carlo's figure is only an estimate: the temperature at which the order spreads across the finite sample that was simulated, or across one of its layers. Whether and where the real crystal orders would depend on its anisotropy and on quantum fluctuations, which are left out.", "With the same couplings, quantum spins that all had one S would have mean-field and Curie–Weiss temperatures (S + 1)/S times as large as these classical ones. But the model's moments differ in size, and if the real spins do too, no such factor holds.", "The remaining notes are on the crystal's structure and ground state.", "The crystal has moments on Ag, which has no U, and in our tests on such compounds the gap in r²SCAN+U was typically a third of HSE06's."]}, "run_times": {"this_property": ["r²SCAN+U single point, 22 runs (spin-polarised): from 11 s (19 atoms, 72 k-points) to 53 s (38 atoms, 36 k-points) on 16 vCPUs (AMD EPYC), summing to 10 min.", "UppASD, classical Heisenberg Monte Carlo temperature scan with the model's ground state (6 spins and 36 couplings per cell, supercells of some thousands of spins): 61 s on 16 vCPUs (AMD EPYC).", "Together these used 3.0 vCPU-hours."]}}